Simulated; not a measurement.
{"formula": "Rb2TiSi6O15", "space_group": "Cc", "property": "elastic stiffness", "method": {"name": "r²SCAN, from the stresses under strains of about 1% with the atoms relaxed, at 0 K", "program": "dft", "known_error": "In our tests of r²SCAN on semiconductors and insulators without moments, the bulk modulus was typically 6% from the measured one (167 crystals), and the shear modulus 4%, mostly too high (57)."}, "notes": ["The constants are the independent ones, in Voigt's notation, with x along a and y in the plane of a and b.", "The first three moduli are a polycrystal's, as Hill's means of Reuss's and Voigt's bounds, and they give the sound speeds and the Debye temperature. The hydrostatic bulk modulus is a single crystal's, in the limit of zero pressure. The minimum conductivity is Cahill's estimate of what vibrations alone would carry in the same solid fully disordered, at high temperature, and isn't the crystal's.", "An elastically stable crystal can still have unstable vibrations.", "The remaining notes are on the crystal's structure and ground state.", "In a wide-gap oxide of Ti, V, Nb, Ta, Mo or W, the gap in r²SCAN is typically 0 to 15% below the measured edge of absorption, by our tests."], "values": {"bulk_modulus_GPa": 41.3, "shear_modulus_GPa": 40.2, "young_modulus_GPa": 91.0, "poisson_ratio": 0.13, "elastically_stable": true, "elastic_constants_GPa": {"C11": 118, "C12": 3.1, "C13": 25.8, "C22": 85.8, "C23": 6.9, "C33": 108, "C44": 38.4, "C55": 32.6, "C66": 44.5, "C15": 3.7, "C25": -0.1, "C35": 14.8, "C46": -8.2}, "density_g_per_cm3": 3.04, "hydrostatic_bulk_modulus_GPa": 40.0, "bulk_modulus_bounds_GPa": [40.0, 42.6], "shear_modulus_bounds_GPa": [38.8, 41.5], "universal_anisotropy_index": 0.41, "bulk_over_shear_modulus": 1.03, "young_moduli_along_x_y_z_GPa": [112, 85.3, 95.7], "linear_compressibilities_along_x_y_z_per_TPa": [6.67, 10.8, 7.56], "longitudinal_sound_speed_km_per_s": 5.58, "transverse_sound_speed_km_per_s": 3.63, "mean_sound_speed_km_per_s": 3.98, "debye_temperature_K": 489, "minimum_lattice_thermal_conductivity_W_per_m_K": 1.2}, "structure": {"cell": {"a": 12.765, "b": 7.346, "c": 15.123, "beta": 105.09}, "sites": [["Rb", "4a", 0, 0.1237, 0], ["Rb", "4a", 0.0167, 0.3682, 0.3319], ["Ti", "4a", 0.283, 0.2601, 0.9274], ["Si", "4a", 0.0578, 0.1787, 0.7673], ["Si", "4a", 0.2222, 0.4315, 0.5615], ["Si", "4a", 0.2359, 0.0743, 0.2778], ["Si", "4a", 0.2871, 0.0278, 0.5906], ["Si", "4a", 0.3242, 0.4488, 0.2665], ["Si", "4a", 0.4962, 0.1022, 0.0775], ["O", "4a", 0.0443, 0.3012, 0.6762], ["O", "4a", 0.0971, 0.4997, 0.5501], ["O", "4a", 0.1057, 0.0214, 0.2498], ["O", "4a", 0.1343, 0.2765, 0.8545], ["O", "4a", 0.2164, 0.2096, 0.556], ["O", "4a", 0.2374, 0.1405, 0.027], ["O", "4a", 0.2364, 0.2968, 0.2808], ["O", "4a", 0.2694, 0.4937, 0.9811], ["O", "4a", 0.2897, 0.0074, 0.1972], ["O", "4a", 0.2975, 0.4886, 0.6608], ["O", "4a", 0.2981, 0.02, 0.8716], ["O", "4a", 0.3355, 0.3819, 0.8336], ["O", "4a", 0.4148, 0.0625, 0.5914], ["O", "4a", 0.4369, 0.2398, 0.9991], ["O", "4a", 0.441, 0.3445, 0.2892]], "relaxed_in": "r²SCAN", "starting_structure": "a measured one from the Crystallography Open Database"}, "ground_state": {"method": "r²SCAN", "program": "dft", "energy_above_hull_meV_per_atom": 0, "magnetic_order": "none"}, "run_times": {"this_property": ["r²SCAN relaxation in a fixed cell for the elastic constants, 9 runs (48 atoms, 32 k-points): from 40 s (2 steps) to 1.9 min (7 steps) on 16 vCPUs (AMD EPYC), summing to 12 min."]}}